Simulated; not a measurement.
{"formula": "La2ScGa", "space_group": "P2_1/m", "property": "orbital make-up of the electronic states", "method": {"name": "r²SCAN, with Löwdin's projections of the states", "program": "our DFT code", "known_error": "In our tests on 61 crystals, our DFT code and VASP agreed within 0.05 eV on a centre and 1 point on a share nine times in ten, but another choice of orbitals often changes a share by 10 to 60% of itself, and typically moves a centre by 0.1 eV, or by 0.3 for an early metal's d and 0.7 for a metal's p."}, "notes": ["Our DFT code projects the states on free atoms' orbitals, made orthogonal by Löwdin's method, and our own script averages over energy, so counts and shares are approximate.", "A shell's centre is the mean energy of the middle 80% of its filled states, over all its element's atoms, and its marks are the means around their 10% and 90% points. Its count includes its share of the bonds, so a formally empty shell has one too.", "Energies are from the Fermi level, and states are counted down to −12 eV, or −17 for La 5d, Sc 3d, Ga 4s and Ga 4p. A shell may have gaps between its marks, so its centre is a mean and needn't be a level. Weight in a distant band can pull a mark far out, and the centre too.", "Densities of states are of both spins, and are converged to about 5%, except beside narrow peaks and in dips. Those at the Fermi level are averaged over about 0.1 eV, so beside a steep edge they take in its tail.", "The rest of the states lies in shells that aren't named, such as most elements' outer s, or in no orbital, as between the atoms. Most metals' empty p shells aren't projected on, so their neighbours' counts and shares take in part of that weight.", "The d shells of La and Sc are wide enough to take in part of the neighbours' states, so their weight in the filled states and at the Fermi level can be too high.", "The f shell of La is empty in the free atom, so its count is mixed in from other states, and its weight in the filled states and at the Fermi level depends much on the projection."], "structure": {"cell": {"a": 6.621, "b": 5.116, "c": 6.945, "beta": 109.47}, "sites": [["La", "2e", 0.1203, 0.25, 0.3767], ["La", "2e", 0.6631, 0.25, 0.7606], ["Sc", "2e", 0.2383, 0.25, 0.8992], ["Ga", "2e", 0.6211, 0.25, 0.2605]], "relaxed_in": "r²SCAN", "starting_structure": "a calculated one from the Alexandria database"}, "values": {"filled_shells": {"La 5d": {"electrons_per_atom": 2.4, "centre_eV": -1.29, "lower_mark_eV": -4.0, "upper_mark_eV": -0.3}, "La 4f": {"electrons_per_atom": 0.1, "centre_eV": -0.81, "lower_mark_eV": -2.3, "upper_mark_eV": -0.1}, "Sc 3d": {"electrons_per_atom": 1.6, "centre_eV": -0.96, "lower_mark_eV": -3.3, "upper_mark_eV": -0.2}, "Ga 4s": {"electrons_per_atom": 1.2, "centre_eV": -6.0, "lower_mark_eV": -6.4, "upper_mark_eV": -5.0}, "Ga 4p": {"electrons_per_atom": 2.4, "centre_eV": -1.51, "lower_mark_eV": -2.6, "upper_mark_eV": -0.5}}, "states_at_the_fermi_level_per_eV_per_atom": 0.72, "mean_states_per_eV_per_atom_in_ranges_from_the_fermi_level": {"−1.5 to 0 eV": 1.08, "−0.3 to 0 eV": 0.88, "0 to 0.3 eV": 0.86, "0 to 1.5 eV": 1.31}, "shares_at_the_fermi_level_percent": {"La 5d": 47, "Sc 3d": 28, "Ga 4p": 11, "La 4f": 7, "the rest": 7}, "states_at_the_fermi_level_per_eV_per_atom_of_its_element": {"La 5d": 0.67, "La 4f": 0.097, "Sc 3d": 0.8, "Ga 4s": 0.012, "Ga 4p": 0.31}}, "ground_state": {"method": "r²SCAN", "program": "our DFT code", "energy_above_hull_meV_per_atom": 59, "magnetic_order": "none"}, "notes_on_the_results": {"notes": ["Within 1.5 eV of the Fermi level the density of states, per eV and atom and averaged over about 0.1 eV, is highest (2.00) at the upper end of that range. Within 1.5 eV of the Fermi level it is lowest (0.71) at +0.05 eV."]}, "run_times": {"this_property": ["Our DFT code, r²SCAN single point with density of states (8 atoms, 252 k-points, 1,430-point k-mesh for the density of states): 34 s on 16 vCPUs (AMD EPYC)."]}}